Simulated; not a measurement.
{"formula": "InAlSnF6", "space_group": "Cm", "property": "dielectric response", "method": {"name": "r²SCAN perturbation theory for the field, and r²SCAN+rVV10 finite displacements for the vibrations, at 0 K", "program": "dft", "known_error": "In our tests against measurements, in r²SCAN, electronic permittivities of main-group and closed-shell compounds were typically 4% too high (65 crystals), and static ones under 20 were 4% off (85, mostly measured at room temperature)."}, "notes": ["The indices and the reflectance, at normal incidence, hold well below the gap and above the vibrations, and the polarisability is by Clausius and Mossotti's relation. A single permittivity is a mean over directions, and the single index and the reflectance follow from the mean electronic permittivity. The principal indices are listed lowest first, and the birefringence is their spread.", "Tensors have x along a and y in the plane of a and b, and a Born tensor is that of the atom at its site's listed position, with a row for each direction of the field. An element's sites are numbered in the structure's order.", "The listed frequencies are harmonic, at Γ and transverse, with each degenerate set given once. Stability away from Γ wasn't calculated.", "The static permittivity is for a cell that keeps its shape, so it leaves out any part from a piezoelectric strain.", "The values leave out spin–orbit coupling.", "The remaining notes are on the crystal's structure and ground state.", "The gap of a halide in r²SCAN+rVV10 is typically 25 to 35% too narrow, by our tests."], "values": {"static_permittivity": 18.0, "electronic_permittivity": 3.08, "ionic_permittivity": 15.0, "refractive_index": 1.75, "principal_refractive_indices": [1.724, 1.742, 1.796], "birefringence": 0.072, "reflectance_below_the_gap": 0.075, "electronic_polarisability_Å3_per_formula_unit": 13.2, "static_permittivity_tensor": [[14.5, 0, -1.4], [0, 27.2, 0], [-1.4, 0, 12.4]], "electronic_permittivity_tensor": [[3.22, 0, 0.05], [0, 3.04, 0], [0.05, 0, 2.98]], "born_charges_e": [{"site": "In", "mean": 1.94, "tensor": [[1.89, 0, -0.16], [0, 1.87, 0], [-0.05, 0, 2.06]]}, {"site": "Al", "mean": 3.1, "tensor": [[3.58, 0, 0.07], [0, 3.22, 0], [0.07, 0, 2.48]]}, {"site": "Sn", "mean": 3.16, "tensor": [[3.47, 0, -0.08], [0, 3.4, 0], [-0.23, 0, 2.6]]}, {"site": "F1", "mean": -1.31, "tensor": [[-1.54, 0, 0.76], [0, -1.12, 0], [0.62, 0, -1.27]]}, {"site": "F2", "mean": -1.3, "tensor": [[-1.44, 0, -0.26], [0, -1.12, 0], [-0.28, 0, -1.34]]}, {"site": "F3", "mean": -1.38, "tensor": [[-1.28, 0.04, -0.03], [0.11, -1.66, -0.34], [-0.05, -0.37, -1.18]]}, {"site": "F4", "mean": -1.41, "tensor": [[-1.7, 0.3, -0.13], [0.41, -1.46, -0.46], [-0.02, -0.41, -1.08]]}], "infrared_active_frequencies_cm-1": [61, 64, 65, 90, 112, 118, 124, 136, 179, 218, 244, 259, 279, 292, 310, 357, 359, 380, 382, 408, 527, 558, 560, 604], "permittivity_that_each_adds": [0.0, 5.83, 1.89, 0.15, 1.49, 1.17, 1.52, 0.13, 1.48, 0.16, 0.04, 0.0, 0.05, 0.01, 0.01, 0.15, 0.03, 0.08, 0.0, 0.18, 0.01, 0.17, 0.22, 0.19], "other_optical_frequencies_cm-1": [], "highest_polar_longitudinal_frequency_cm-1": 672}, "structure": {"cell": {"a": 9.117, "b": 6.019, "c": 4.92, "beta": 90.42}, "sites": [["In", "2a", 0, 0, 0], ["Al", "2a", 0.3351, 0, 0.4335], ["Sn", "2a", 0.6603, 0, 0.5322], ["F", "2a", 0.2013, 0, 0.6907], ["F", "2a", 0.4958, 0, 0.2008], ["F", "4b", 0.2395, 0.2162, 0.2507], ["F", "4b", 0.4477, 0.2078, 0.6101]], "relaxed_in": "r²SCAN+rVV10", "starting_structure": "a calculated one from the Alexandria database"}, "ground_state": {"method": "r²SCAN+rVV10", "program": "dft", "energy_above_hull_meV_per_atom": 93, "magnetic_order": "none"}, "notes_on_the_results": {"notes": ["Light that passes straight through the layers has indices of 1.742 and 1.793, which differ by 0.051.", "For a field straight across the layers the static permittivity is 12.4. Of the 15.0 that the ions add to the mean permittivity, 5.83 comes from the vibration at 64 cm⁻¹ (kinetic energy 48% F and 46% In), 1.89 from that at 65 cm⁻¹ (66% In, 16% F and 15% Sn) and 1.52 from that at 124 cm⁻¹ (65% F and 31% Sn). The polar vibrations' mean frequency, weighted by what each adds and taken over inverse squares, is 81 cm⁻¹.", "The lowest optical vibration's kinetic energy is 57% F, 25% Sn and 18% In, and the highest one's 50% Al and 50% F.", "The remaining notes are on the crystal's structure and ground state.", "The crystal's relaxation began in space group P1 with 9 atoms in the primitive cell, and ended within 0.03 Å of the higher symmetry of space group Cm."]}, "run_times": {"this_property": ["r²SCAN+rVV10 finite-difference Γ-point phonons with their ground state (9 atoms, 80 k-points): 57 s on 16 vCPUs (AMD EPYC).", "r²SCAN DFPT permittivity and Born charges with their ground state (9 atoms, 80 k-points, further k-points of its own for the field's response): 12 s on 16 vCPUs (AMD EPYC).", "Together these used 18 vCPU-minutes."]}}